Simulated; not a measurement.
{"formula": "LiAlAs2O7", "space_group": "C2", "property": "refractive index and optical absorption", "method": {"name": "r²SCAN by independent particles, moved to HSE06's gap, without excitons, local fields, phonons or spin–orbit coupling", "program": "dft", "known_error": "In our tests on 54 crystals with direct gaps over 1.2 eV, it missed the refractive index measured below the gap by 3% on average, while Abbe numbers were about a quarter too high, and absorption near the edge was often only half the measured."}, "notes": ["The remaining notes are on the crystal's structure and ground state.", "The gap in r²SCAN is typically 20 to 30% too narrow, by our tests."], "structure": {"cell": {"a": 6.595, "b": 8.008, "c": 4.642, "beta": 104.28}, "sites": [["Li", "2a", 0, 0, 0], ["Al", "2a", 0, 0.3749, 0], ["As", "4c", 0.2142, 0.7175, 0.406], ["O", "2b", 0, 0.8115, 0.5], ["O", "4c", 0.1056, 0.1972, 0.2706], ["O", "4c", 0.1487, 0.5302, 0.2641], ["O", "4c", 0.2459, 0.3583, 0.8418]], "relaxed_in": "r²SCAN", "starting_structure": "a calculated one from the Materials Project"}, "values": {"refractive_index_at_long_wavelengths": 1.73, "electronic_permittivity": 3.01, "refractive_index_at_589_nm": 1.75, "refractive_index_at_589_nm_by_polarisation": {"at 5° from a": 1.73, "nearly perpendicular to the ab plane": 1.76, "along b": 1.77}, "birefringence_at_long_wavelengths": 0.041, "birefringence_at_589_nm": 0.042, "abbe_number": 58, "onset_of_direct_absorption_at_1_per_μm_eV": 5.85, "onset_above_band_gap_eV": 0.27, "onset_of_direct_absorption_at_10_per_μm_eV": 6.64, "direct_absorption_at_589_nm_per_μm": 0, "efficiency_of_an_ideal_solar_cell_0.5_μm_thick_by_direct_absorption_percent": 0.0}, "ground_state": {"method": "r²SCAN", "program": "dft", "energy_above_hull_meV_per_atom": 0, "magnetic_order": "none"}, "notes_on_the_results": {"notes": ["Every transition is moved up by 1.26 eV, which makes the least direct gap 5.66 eV, as in HSE06. The band gap in HSE06 is 5.58 eV, and without phonons nothing is absorbed between the two.", "The transition across r²SCAN's least direct gap, at Γ, is weak: its Kane energy 2|p|²/m is 0.85 eV, as a mean over polarisations. The first transition at that point whose mean Kane energy is 1 eV or more lies 0.30 eV higher.", "Some polarisation reaches 1 per μm at 5.68 eV, and at 6.05 eV all of them do, a spread of 0.37 eV. The first polarisation lies at 36° from a and the last at 33° from a, 69° apart.", "Up to 13 eV, the mean ε₂, smoothed, has peaks of 2.2 at 8.3 eV and 4.1 at 11.8 eV.", "The onsets share the error of HSE06's gap. In our tests on crystals other than halides to which it gave 4 to 6 eV, HSE06 missed 14 measured band gaps by 0.4 eV on average, nearly always too narrow, and 28 edges of absorption by as much, either way."]}, "run_times": {"this_property": ["HSE06 single point with band energies (11 atoms, 48 k-points, bands at 5 k-points): 10 s on 16 vCPUs (AMD EPYC).", "r²SCAN single point with independent-particle optics, 2 runs (11 atoms, 144 k-points): 18 s (1 k-point for the optics, 18 empty bands) and 3.4 min (29 empty bands) on 4 vCPUs (AMD EPYC).", "Together these used 18 vCPU-minutes."]}}